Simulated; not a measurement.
{"formula": "Sr2PbMnO6", "space_group": "P2_1/c", "property": "electric field gradients and quadrupole couplings", "method": {"name": "r²SCAN+U (U = 1.7 eV on Mn)", "program": "dft", "known_error": "In our tests on 74 crystals, none a known magnet or with a U, 83 quadrupole couplings lay typically 10% from the measured ones, but small ones can be far off, and in four salts with nearly degenerate d orbitals Fe's Mössbauer splittings were mostly 1.6 to 3 times too large."}, "notes": ["The gradients are for atoms at rest. Vzz is the tensor's principal value of largest size. A coupling is the size of eQVzz/h, for the isotope's tabulated quadrupole moment Q (Stone, IAEA, INDC(NDS)-0833, 2021). A site's number counts its element's sites in the structure's order.", "Spin–orbit coupling is left out, which can move the gradients at and beside Pb. In our tests it moved some heavy elements' by next to nothing, and Bi's in Bi₂Se₃ by over half.", "We haven't compared a gradient at Pb with measurement, so the known error doesn't cover it.", "The gradients are those of the magnetic state, whose order, uneven filling of the orbitals or slight distortion can give a site a gradient or an asymmetry that the structure's symmetry forbids. Where it makes a site's atoms differ, the largest is given. An NQR line leaves out the hyperfine field of that order, which would split it.", "The remaining notes are on the crystal's structure and ground state.", "In our tests on oxides, the gap in r²SCAN with a U missed measured ones by 0.5 eV on average, and was about as often too wide as too narrow.", "r²SCAN+U can choose the wrong magnetic order, or give one to a crystal that really has none."], "values": {"sites": {"Sr": {"Vzz_1e21_V_per_m2": -4.6, "asymmetry": 0.55, "isotope": "87Sr", "quadrupole_coupling_size_MHz": 33.9, "highest_NQR_line_MHz": 5.51}, "Pb": {"Vzz_1e21_V_per_m2": 1.81, "asymmetry": 0.32}, "Mn": {"Vzz_1e21_V_per_m2": 0.191, "asymmetry": 0.69, "Vzz_axis": "at 47° to its shortest bond (to O)", "isotope": "55Mn", "quadrupole_coupling_size_MHz": 1.52, "highest_NQR_line_MHz": 0.424}, "O1": {"Vzz_1e21_V_per_m2": 12.1, "asymmetry": 0.11, "isotope": "17O", "quadrupole_coupling_size_MHz": 7.51, "highest_NQR_line_MHz": 2.25}, "O2": {"Vzz_1e21_V_per_m2": 12.2, "asymmetry": 0.07, "isotope": "17O", "quadrupole_coupling_size_MHz": 7.55, "highest_NQR_line_MHz": 2.26}, "O3": {"Vzz_1e21_V_per_m2": 12.1, "asymmetry": 0.08, "isotope": "17O", "quadrupole_coupling_size_MHz": 7.46, "highest_NQR_line_MHz": 2.24}}}, "structure": {"cell": {"a": 5.677, "b": 5.657, "c": 9.78, "beta": 125.17}, "sites": [["Sr", "4e", 0.257, 0.028, 0.7512], ["Pb", "2a", 0, 0, 0], ["Mn", "2d", 0.5, 0, 0.5], ["O", "4e", 0.1968, 0.0117, 0.2652], ["O", "4e", 0.2704, 0.7051, 0.036], ["O", "4e", 0.3342, 0.2325, 0.0367]], "relaxed_in": "r²SCAN+U (U = 1.7 eV on Mn)", "starting_structure": "a calculated one from the Alexandria database"}, "ground_state": {"method": "r²SCAN+U", "program": "dft", "energy_above_hull_meV_per_atom": 50, "magnetic_order": "ferromagnetic"}, "notes_on_the_results": {"notes": ["By Löwdin's projections, Mn's d orbitals hold 4.95 electrons, and dxy + dx²−y² − (dxz + dyz)/2 − dz² is 0.00, with z along the axis of Vzz. These counts move charge from anions to cations, so they compare only between sites with like neighbours, and to about 0.03 electron. A positive imbalance makes Vzz more positive, but uneven p orbitals, which aren't counted, often outweigh it."]}, "run_times": {"this_property": ["r²SCAN+U single point with electric field gradients (20 atoms, 160 k-points, spin-polarised): 51 s on 16 vCPUs (Intel Xeon).", "r²SCAN+U single point (20 atoms, 160 k-points, spin-polarised): 70 s on 16 vCPUs (Intel Xeon).", "Together these used 32 vCPU-minutes."]}}